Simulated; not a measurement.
{"formula": "Pd6BiSb2", "space_group": "P-62m", "property": "optical response and colour of a metal", "method": {"name": "r²SCAN", "program": "dft", "known_error": "In our tests on 21 metals, its reflectance near 633 nm missed the measured one by 4 percentage points in the median, but by 19 to 28 in copper, TiN and AuAl₂, and in an earlier test by 38 in VN."}, "notes": ["The spectrum is that of independent particles, without local fields or spin–orbit coupling. The free electrons' damping isn't calculated, but taken as 0.1 eV. The transitions between bands are smeared by 0.1 eV, and their lifetimes, which would smooth peaks and dips, are left out.", "A reflectance is a flat surface's at normal incidence, and the colour is that of its mirror reflection in daylight. They and ε are means over polarisations. The film is free-standing and has that mean ε, and the sunlight is AM1.5G. The sphere is far smaller than the wavelength, and a value for a range is a mean over photon energy. The dip is the lowest clear local minimum from 390 to 750 nm, and its place is only rough.", "The lowest plasmon is taken as the first energy at which ε₁ rises through zero with an ε₂ under 2, or under 5 if that zero is sharp. The strongest peak of energy loss can lie far higher. Over 8 eV ε₁ often grazes zero, so the plasmon can be many eV wide, and another zero could have counted. Its energy hasn't been tested against measurement."], "structure": {"cell": {"a": 7.568, "c": 3.24}, "sites": [["Pd", "3f", 0.3738, 0, 0], ["Pd", "3g", 0.6936, 0, 0.5], ["Bi", "1a", 0, 0, 0], ["Sb", "2d", "1/3", "2/3", 0.5]], "relaxed_in": "r²SCAN", "starting_structure": "a calculated one from the Alexandria database"}, "values": {"unscreened_plasma_energy_of_free_electrons_eV": 5.34, "least_unscreened_plasma_energy_over_polarisations_eV": 4.62, "polarisation_of_plasmon_and_onset": "across c", "lowest_plasmon_eV": 13.39, "interband_onset_eV": null, "reflectance_percent": {"450 nm": 42, "550 nm": 52, "633 nm": 55, "650 nm": 55}, "permittivity_at_633_nm": {"ε1": -3.7, "ε2": 17}, "dip_in_reflectance": {"wavelength_nm": 430, "reflectance_percent": 40}, "interband_ε2": {"0.5 eV": 50, "0.75 eV": 33, "1 eV": 22, "1.25 eV": 20, "1.5 eV": 20, "2 eV": 16, "3 eV": 11, "5 eV": 8.0}, "plasmonic_quality_−ε1/ε2_at_633_nm": 0.22, "colour_CIELAB": {"L*": 78, "a*": -1, "b*": 10, "C*": 10}, "sunlight_absorbed_by_an_opaque_piece_percent": 40, "daylight_through_a_10_nm_film_percent": 31, "width_of_hyperbolic_range_eV": 0.0, "absorption_of_a_small_sphere_in_water_um2_per_um3": {"400 to 700 nm": 20, "700 to 1350 nm": 6.3}, "mean_interband_ε2_from_800_to_2500_nm": 27}, "ground_state": {"method": "r²SCAN", "program": "dft", "energy_above_hull_meV_per_atom": 92, "magnetic_order": "none"}, "notes_on_the_results": {"notes": ["The free electrons' plasma energy is 5.34 eV (5.7 across c and 4.6 along c). The plasmon is given for light polarised across c, where the crystal conducts best. That polarisation's ε₁ first rises through zero at 2.67 eV, but with an ε₂ of 11 that is too damped to count as a plasmon. The lowest zero that is sharp, or has little loss, is the plasmon at 13.39 eV.", "Up to 8 eV, the mean ε₂ of the transitions between bands has a local peak of 12 at 3.4 eV. For light polarised across c, the ε₂ of the transitions between bands is already over 1 at 0.3 eV, the lowest energy that is looked at, so no onset is given. A clear window, in which it stays under 1 just above the plasmon, is looked for only where the plasmon lies under 5 eV.", "At 633 nm, depending on the polarisation, it reflects 54% across c and 58% along c, a contrast of 4 points.", "The absorption of a small sphere of it in water has no strong, clear peak between 0.5 and 5 eV, but rises to 57 μm² per μm³ by 5 eV. The sphere's plasmon needs ε₁ near −3.5 and a small ε₂.", "From 3.96 eV to 5.07 eV, ε₁ is negative for one polarisation and positive for another, and that is the widest of several such stretches. But to count as hyperbolic it has to be larger in size than ε₂ in both, and no such range is 0.05 eV wide. Within that stretch it comes nearest at 4.46 eV, where ε is −1.5 + 7.2i across c and 1.4 + 6.5i along c."]}, "run_times": {"this_property": ["r²SCAN single point with independent-particle optics (9 atoms, 468 k-points, 157 bands, k·p interpolation between the k-points): 3.6 min on 4 vCPUs (Intel Xeon)."]}}